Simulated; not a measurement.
{"formula": "Sr2As6O11", "space_group": "P1", "property": "electric field gradients and quadrupole couplings", "method": {"name": "r²SCAN", "program": "dft", "known_error": "In our tests on 74 crystals, 83 quadrupole couplings of various elements lay typically 10% from the measured ones, and within 25% four times in five, though small ones can be far off."}, "notes": ["The gradients are for atoms at rest. Vzz is the tensor's principal value of largest size. A coupling is the size of eQVzz/h, for the isotope's tabulated quadrupole moment Q (Stone, IAEA, INDC(NDS)-0833, 2021). A site's number counts its element's sites in the structure's order.", "The remaining notes are on the crystal's structure and ground state.", "The gap in r²SCAN is typically 20 to 30% too narrow, by our tests."], "caution": "Some of these results are doubtful; see the notes after them.", "values": {"sites": {"Sr1": {"Vzz_1e21_V_per_m2": 2.9, "asymmetry": 0.99, "isotope": "87Sr", "quadrupole_coupling_size_MHz": 21.4, "highest_NQR_line_MHz": 3.26}, "Sr2": {"Vzz_1e21_V_per_m2": 5.51, "asymmetry": 0.94, "isotope": "87Sr", "quadrupole_coupling_size_MHz": 40.6, "highest_NQR_line_MHz": 6.25}, "As1": {"Vzz_1e21_V_per_m2": -31.1, "asymmetry": 0.41, "Vzz_axis": "at 38° to its shortest bond (to O)", "isotope": "75As", "quadrupole_coupling_size_MHz": 234, "highest_NQR_line_MHz": 120}, "As2": {"Vzz_1e21_V_per_m2": -34.5, "asymmetry": 0.34, "Vzz_axis": "at 33° to its shortest bond (to O)", "isotope": "75As", "quadrupole_coupling_size_MHz": 260, "highest_NQR_line_MHz": 132}, "As3": {"Vzz_1e21_V_per_m2": -27.0, "asymmetry": 0.09, "Vzz_axis": "at 55° to its shortest bond (to O)", "isotope": "75As", "quadrupole_coupling_size_MHz": 203, "highest_NQR_line_MHz": 102}, "As4": {"Vzz_1e21_V_per_m2": -35.3, "asymmetry": 0.37, "Vzz_axis": "at 30° to its shortest bond (to O)", "isotope": "75As", "quadrupole_coupling_size_MHz": 265, "highest_NQR_line_MHz": 136}, "As5": {"Vzz_1e21_V_per_m2": -35.7, "asymmetry": 0.24, "Vzz_axis": "at 28° to its shortest bond (to O)", "isotope": "75As", "quadrupole_coupling_size_MHz": 268, "highest_NQR_line_MHz": 135}, "As6": {"Vzz_1e21_V_per_m2": -27.0, "asymmetry": 0.05, "Vzz_axis": "at 54° to its shortest bond (to O)", "isotope": "75As", "quadrupole_coupling_size_MHz": 203, "highest_NQR_line_MHz": 101}, "O1": {"Vzz_1e21_V_per_m2": 9.42, "asymmetry": 0.34, "isotope": "17O", "quadrupole_coupling_size_MHz": 5.83, "highest_NQR_line_MHz": 1.71}, "O2": {"Vzz_1e21_V_per_m2": 9.17, "asymmetry": 0.27, "isotope": "17O", "quadrupole_coupling_size_MHz": 5.68, "highest_NQR_line_MHz": 1.68}, "O3": {"Vzz_1e21_V_per_m2": 9.16, "asymmetry": 0.14, "isotope": "17O", "quadrupole_coupling_size_MHz": 5.67, "highest_NQR_line_MHz": 1.7}, "O4": {"Vzz_1e21_V_per_m2": 9.05, "asymmetry": 0.96, "isotope": "17O", "quadrupole_coupling_size_MHz": 5.6, "highest_NQR_line_MHz": 1.49}, "O5": {"Vzz_1e21_V_per_m2": 9.36, "asymmetry": 0.95, "isotope": "17O", "quadrupole_coupling_size_MHz": 5.79, "highest_NQR_line_MHz": 1.55}, "O6": {"Vzz_1e21_V_per_m2": 10.7, "asymmetry": 0.57, "isotope": "17O", "quadrupole_coupling_size_MHz": 6.63, "highest_NQR_line_MHz": 1.89}, "O7": {"Vzz_1e21_V_per_m2": 10.0, "asymmetry": 0.16, "isotope": "17O", "quadrupole_coupling_size_MHz": 6.19, "highest_NQR_line_MHz": 1.85}, "O8": {"Vzz_1e21_V_per_m2": 11.2, "asymmetry": 0.86, "isotope": "17O", "quadrupole_coupling_size_MHz": 6.9, "highest_NQR_line_MHz": 1.87}, "O9": {"Vzz_1e21_V_per_m2": 8.78, "asymmetry": 0.81, "isotope": "17O", "quadrupole_coupling_size_MHz": 5.44, "highest_NQR_line_MHz": 1.48}, "O10": {"Vzz_1e21_V_per_m2": 9.6, "asymmetry": 0.79, "isotope": "17O", "quadrupole_coupling_size_MHz": 5.94, "highest_NQR_line_MHz": 1.63}, "O11": {"Vzz_1e21_V_per_m2": 11.3, "asymmetry": 0.75, "isotope": "17O", "quadrupole_coupling_size_MHz": 7.03, "highest_NQR_line_MHz": 1.94}}}, "structure": {"cell": {"a": 5.206, "b": 6.895, "c": 8.998, "alpha": 70.06, "beta": 84.93, "gamma": 82.23}, "sites": [["Sr", "1a", 0, 0, 0], ["Sr", "1a", 0.4536, 0.6241, 0.8458], ["As", "1a", 0.0386, 0.9151, 0.5452], ["As", "1a", 0.4752, 0.7053, 0.3458], ["As", "1a", 0.4963, 0.1886, 0.2569], ["As", "1a", 0.5069, 0.1588, 0.7162], ["As", "1a", 0.9704, 0.4447, 0.1708], ["As", "1a", 0.979, 0.4305, 0.6253], ["O", "1a", 0.0127, 0.6357, 0.9973], ["O", "1a", 0.1131, 0.9737, 0.7042], ["O", "1a", 0.2036, 0.7481, 0.2474], ["O", "1a", 0.2275, 0.2472, 0.1308], ["O", "1a", 0.233, 0.3357, 0.7656], ["O", "1a", 0.3563, 0.773, 0.5235], ["O", "1a", 0.5166, 0.9645, 0.893], ["O", "1a", 0.6258, 0.9482, 0.2361], ["O", "1a", 0.7089, 0.3353, 0.1018], ["O", "1a", 0.7331, 0.3168, 0.7689], ["O", "1a", 0.8899, 0.6741, 0.6577]], "relaxed_in": "r²SCAN", "starting_structure": "a guess, made by putting other elements into another crystal's structure, and relaxing or resizing it with learned potentials"}, "ground_state": {"method": "r²SCAN", "program": "dft", "energy_above_hull_meV_per_atom": 5, "magnetic_order": "none"}, "notes_on_the_results": {"notes": ["By Löwdin's projections, As2's p orbital along the axis of Vzz holds 0.99 electrons, and the two across it 0.62 each on average; As4's p orbital along the axis of Vzz holds 0.97 electrons, and the two across it 0.61 each on average; As5's p orbital along the axis of Vzz holds 0.96 electrons, and the two across it 0.61 each on average. These counts move charge from anions to cations, so they compare only between sites with like neighbours, and to about 0.03 electron. In our tests such counts followed large changes of a gradient, but not always those of about 10%.", "Where the asymmetry is near 1, Vzz's sign and axis say little."]}, "run_times": {"this_property": ["r²SCAN single point with electric field gradients (19 atoms, 140 k-points): 18 s on 16 vCPUs (AMD EPYC).", "r²SCAN single point (19 atoms, 140 k-points): 22 s on 16 vCPUs (AMD EPYC).", "Together these used 11 vCPU-minutes."]}}